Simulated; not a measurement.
{"material": "amorphous Be₂Y₂O₅ on monolayer WSe₂", "family": "amorphous insulators on monolayer channels", "design": {"channel": "WSe2", "host": "Be", "guest": "Y", "share": 0.5, "nitrogen": 0}, "what": "band alignment of amorphous Be₂Y₂O₅ and monolayer WSe₂, as the mean of 16 stacks", "method": "A stack is periodic, with one perfect trigonal prismatic sheet of 12 formula units between the two faces of a film of the insulator. The film was melted and quenched alone by the learned potential PET-MAD, with every mass set to 25 u, and four hydrogens on each face, which extra anions balance (two H₂O in an oxide). Restraints kept it within 21 Å, the anions apart, and each hydrogen on an anion near its face. That potential, with D3's dispersion, laid the sheet on the film and set the stack's height. Then r²SCAN+rVV10 relaxed its atoms for up to about eight steps at Γ, and r²SCAN at one other k-point lined up the sheet and the film's middle by the potentials at their atoms. The insulator's edges are medians over 6 cells of the glass alone, which PET-MAD quenched and r²SCAN relaxed. They are from PBE0 with 1/ε∞ of exact exchange, in one snapshot of PET-MAD's zero-point and 300 K vibrations. The sheet is cut from the 2H crystal, as r²SCAN+rVV10 relaxes that. Its edges are the free sheet's in HSE06, each moved as spin–orbit coupling moves r²SCAN's. The code is our DFT code, but for the crystal, the spin–orbit shifts and the glass's ε∞, which are VASP's. The optical permittivity is from r²SCAN in VASP.", "check_against_measurements": {"summary": "This method failed its check, against 20 barriers for holes by photoemission on MoS₂ and WS₂ of one or more layers. A change of insulator was 1.31 eV off (root mean square), where 0.5 was allowed and predicting no change gives 1.28. The values were 1.0 eV off, and the worst, one each of TiO₂ and ZnO, 2.5 eV. Three changes of channel on silica were 0.95 eV off, against 0.57. Six conduction edges by internal photoemission were from 0.4 eV too low to 1.4 eV too high. These figures are from before hydrogen was tethered to the anions in the melt. The channel's gap, which the barrier for electrons subtracts, is unchecked, as are the density, the permittivity and the bonds.", "properties": {}}, "caveats": ["The barriers rest on the dipoles of the film's faces, which the potential and the assumed amount of hydrogen set, and the standard errors leave that out. The potential feels no long-range field, and nothing keeps a film unpolarised. So a stack's barriers are for the film's middle, between faces whose own can differ by 2 eV. An insulator that is grown on a sheet may meet it quite differently, and its screening of the sheet's gap isn't included.", "A stack has a gap if r²SCAN gives it over 0.3 eV at its one k-point. The others are averaged in, and the mean is unsound if they are the majority.", "By our own rule, a cell is partly crystallised if its cations' strongest Bragg peak is over half a perfect crystal's. Glassy ones have 0.15 to 0.4 of it, and some lie between.", "The hybrid's gaps of these glasses can miss those of real films by about 2 eV either way. Silica's is 9.9 eV against a measured 8.9 (Afanas'ev and Stesmans, 2000).", "The quick quench leaves defects in some films, such as molecules of water, or silicon with under four anions."], "percent_of_stacks_with_a_gap": 100.0, "channel_gap_ev": 1.763, "values": {"electron_barrier_ev": 2.853, "hole_barrier_ev": 1.963, "insulator_gap_ev": 6.578, "density_g_cm3": 4.353, "optical_permittivity": 3.491}, "standard_errors_of_sampling": {"electron_barrier_ev": 0.093, "hole_barrier_ev": 0.067, "insulator_gap_ev": 0.082, "density_g_cm3": 0.024, "optical_permittivity": 0.014}, "standard_deviation_between_stacks_ev": 0.239, "with_the_glass_edges_from": {"r2scan": {"electron_barrier_ev": 2.243, "hole_barrier_ev": 0.707}, "hse06": {"electron_barrier_ev": 2.506, "hole_barrier_ev": 1.485}, "dielectric_dependent_pbe0_at_rest": {"electron_barrier_ev": 2.953, "hole_barrier_ev": 2.124}}, "partly_crystallised_but_counted_with_the_rest": {"stacks": "0 of 16", "cells_of_the_glass": "0 of 6"}, "estimate_for_four_sheets": {"how": "No such stack was calculated. Four free sheets' edges are placed by the potentials at their outermost sheet's atoms, in the monolayer's line-up. They are from a 6×6 k-mesh, which can widen the gap by about 0.1 eV.", "electron_barrier_ev": 2.969, "hole_barrier_ev": 2.02, "channel_gap_ev": 1.59}, "definitions": "The barrier for holes is the channel's valence edge less the insulator's, and that for electrons is the insulator's conduction edge less the channel's. By our own rule, the glass's valence edge passes over one filled level for every 20 anions, which in oxides usually puts it 0.2 to 0.7 eV under the highest, and with nitrogen can put it further. Its conduction edge passes over up to as many empty levels that are spread over fewer than ten atoms.", "run_times": ["r²SCAN and HSE06 on the channel in our DFT code, 2 runs (3 to 12 atoms): 24 to 45 s each on 16 vCPUs (AMD EPYC, Intel Xeon).", "melt, quench and vibrations of the glass with PET-MAD, 6 runs (117 atoms): 1,626 to 2,444 s each on 4 vCPUs (AMD EPYC).", "r²SCAN relaxation of the glass in our DFT code, 6 runs (117 atoms): 111 to 686 s each on 16 vCPUs (AMD EPYC, Intel Xeon).", "levels of the glass in our DFT code, once with HSE06 and twice with dielectric-dependent PBE0, 6 runs (117 atoms): 167 to 436 s each on 16 vCPUs (AMD EPYC, Intel Xeon).", "melt and quench of the film with PET-MAD, 16 runs (147 atoms): 973 to 2,232 s each on 4 vCPUs (AMD EPYC, Intel Xeon).", "relaxation of the sheet on the film with PET-MAD and D3, 16 runs (183 atoms): 476 to 751 s each on 4 vCPUs (AMD EPYC).", "r²SCAN+rVV10 relaxation of the stack in our DFT code, 16 runs (183 atoms): 81 to 248 s each on 16 vCPUs (AMD EPYC, Intel Xeon)."]}